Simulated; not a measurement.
{"series": "Capture at the levels of C_O–Si_Hf in monoclinic HfO₂", "what_changes": "the charge", "about": "These values are gathered from the members' own records, and the series may have further members that aren't given here. A pair of members is compared in the methods that have both. The methods disagree on it if two put it in opposite orders, each by more than any stated margin, and it's otherwise too close to tell if one is within that margin. Signs are counted likewise. A percentage is null where the mean size is within the margin. Agreement between methods doesn't show that they're right.", "quantities": [{"quantity": "the level above the valence band, in eV", "methods_and_checks": ["DFT, in supercells of 120 to 224 sites, with the screened hybrid HSE06, r²SCAN with 1/ε∞ of exact exchange (DD-r²SCAN), the middle-range hybrid HISS and plain r²SCAN. Each has its own band edges and its own curves, along the line between the two charges' minima. A small v is a vacancy. HSE06's levels passed their lab check, missing 55 measured ones, mostly in Si, Ge and GaN, by 0.13 eV on average (10% of the gap), while HISS's and r²SCAN's failed it. HSE06's differences within a host missed by 0.14 eV, nearly their own mean size, its only three in oxides were about 0.4 eV too shallow, and no gate oxide or silicon nitride was checked."], "members": [{"member": "(+3/+2)", "note": "It lies on site 2 of O's 2 kinds (3 Hf at a mean 2.08 Å in the crystal). Its own record has further notes. In C_O–Si_Hf(+3), C has left its site. In C_O–Si_Hf(+2), C has left its site.", "HSE06": 2.67, "DD-r²SCAN": 3.18, "HISS": 3.29, "r²SCAN": 1.9}, {"member": "(+1/0)", "note": "It lies on site 1 of O's 2 kinds (4 Hf at a mean 2.20 Å in the crystal). +1 is never the stable charge. 0 is never the stable charge. Its own record has further notes. In C_O–Si_Hf(+1), C has left its site. In C_O–Si_Hf(0), C has left its site.", "HSE06": 3.57, "DD-r²SCAN": 4.13, "HISS": 4.28, "r²SCAN": 2.8}, {"member": "(0/-1)", "note": "It lies on site 1 of O's 2 kinds (4 Hf at a mean 2.20 Å in the crystal). 0 is never the stable charge. -1 is never the stable charge. Its own record has further notes. In C_O–Si_Hf(0), C has left its site.", "HSE06": 3.36, "DD-r²SCAN": 3.63, "HISS": 3.87, "r²SCAN": 2.44}, {"member": "(-1/-2)", "note": "It lies on site 1 of O's 2 kinds (4 Hf at a mean 2.20 Å in the crystal). -1 is never the stable charge.", "HSE06": 3.37, "DD-r²SCAN": 3.93, "HISS": 4.09, "r²SCAN": 2.65}], "agreement": {"margin": 0.03, "all methods": {"on_each_member's_sign": {"agree": 4, "disagree": 0}, "on_each_pair's_order": {"agree": 5, "disagree": 0}}, "DD-r²SCAN against HSE06": {"on_each_member's_sign": {"agree": 4, "disagree": 0}, "on_each_pair's_order": {"agree": 5, "disagree": 0}, "mean_difference": 0.475, "mean_absolute_difference_as_percent_of_the_mean_size": 14.6, "mean_absolute_difference_in_changes_between_members_as_percent_of_their_mean_size": 33.9}, "HISS against HSE06": {"on_each_member's_sign": {"agree": 4, "disagree": 0}, "on_each_pair's_order": {"agree": 5, "disagree": 0}, "mean_difference": 0.64, "mean_absolute_difference_as_percent_of_the_mean_size": 19.7, "mean_absolute_difference_in_changes_between_members_as_percent_of_their_mean_size": 26.6}, "r²SCAN against HSE06": {"on_each_member's_sign": {"agree": 4, "disagree": 0}, "on_each_pair's_order": {"agree": 5, "disagree": 0}, "mean_difference": -0.795, "mean_absolute_difference_as_percent_of_the_mean_size": 24.5, "mean_absolute_difference_in_changes_between_members_as_percent_of_their_mean_size": 22.1}}}, {"quantity": "the mean of the two charges' relaxation energies, in eV", "methods_and_checks": ["DFT, in supercells of 120 to 224 sites, with the screened hybrid HSE06, r²SCAN with 1/ε∞ of exact exchange (DD-r²SCAN), the middle-range hybrid HISS and plain r²SCAN. Each has its own band edges and its own curves, along the line between the two charges' minima. A small v is a vacancy. These missed their lab check: 20 in HSE06, mostly in GaN, were too large by 0.17 eV on average (53% of their mean), as an offset and not a factor, though changes within a host were good to 28%."], "members": [{"member": "(+3/+2)", "note": "It lies on site 2 of O's 2 kinds (3 Hf at a mean 2.08 Å in the crystal). Its own record has further notes. In C_O–Si_Hf(+3), C has left its site. In C_O–Si_Hf(+2), C has left its site.", "HSE06": 1.43, "DD-r²SCAN": 1.48, "HISS": 1.56, "r²SCAN": 1.34}, {"member": "(+1/0)", "note": "It lies on site 1 of O's 2 kinds (4 Hf at a mean 2.20 Å in the crystal). +1 is never the stable charge. 0 is never the stable charge. Its own record has further notes. In C_O–Si_Hf(+1), C has left its site. In C_O–Si_Hf(0), C has left its site.", "HSE06": 1.19, "DD-r²SCAN": 1.23, "HISS": 1.27, "r²SCAN": 1.13}, {"member": "(0/-1)", "note": "It lies on site 1 of O's 2 kinds (4 Hf at a mean 2.20 Å in the crystal). 0 is never the stable charge. -1 is never the stable charge. Its own record has further notes. In C_O–Si_Hf(0), C has left its site. HSE06's, HISS's and r²SCAN's rest on an extended curve.", "HSE06": 2.45, "DD-r²SCAN": 2.47, "HISS": 2.66, "r²SCAN": 2.27}, {"member": "(-1/-2)", "note": "It lies on site 1 of O's 2 kinds (4 Hf at a mean 2.20 Å in the crystal). -1 is never the stable charge.", "HSE06": 1.08, "DD-r²SCAN": 1.11, "HISS": 1.15, "r²SCAN": 1.02}], "agreement": {"margin": 0.03, "all methods": {"on_each_member's_sign": {"agree": 4, "disagree": 0}, "on_each_pair's_order": {"agree": 6, "disagree": 0}}, "DD-r²SCAN against HSE06": {"on_each_member's_sign": {"agree": 4, "disagree": 0}, "on_each_pair's_order": {"agree": 6, "disagree": 0}, "mean_difference": 0.035, "mean_absolute_difference_as_percent_of_the_mean_size": 2.3, "mean_absolute_difference_in_changes_between_members_as_percent_of_their_mean_size": 2.3}, "HISS against HSE06": {"on_each_member's_sign": {"agree": 4, "disagree": 0}, "on_each_pair's_order": {"agree": 6, "disagree": 0}, "mean_difference": 0.122, "mean_absolute_difference_as_percent_of_the_mean_size": 8.0, "mean_absolute_difference_in_changes_between_members_as_percent_of_their_mean_size": 10.8}, "r²SCAN against HSE06": {"on_each_member's_sign": {"agree": 4, "disagree": 0}, "on_each_pair's_order": {"agree": 6, "disagree": 0}, "mean_difference": -0.0975, "mean_absolute_difference_as_percent_of_the_mean_size": 6.3, "mean_absolute_difference_in_changes_between_members_as_percent_of_their_mean_size": 9.0}}}, {"quantity": "the classical barrier to capturing an electron, in eV, where the level is in the gap and the curves give one under 2.5", "methods_and_checks": ["DFT, in supercells of 120 to 224 sites, with the screened hybrid HSE06, r²SCAN with 1/ε∞ of exact exchange (DD-r²SCAN), the middle-range hybrid HISS and plain r²SCAN. Each has its own band edges and its own curves, along the line between the two charges' minima. A small v is a vacancy. These missed their lab check: half of 16 in HSE06 were 0.12 to 2.3 eV where the measured activation energy is under 0.09, so a high one doesn't show that the real capture is slow."], "members": [{"member": "(+3/+2)", "note": "It lies on site 2 of O's 2 kinds (3 Hf at a mean 2.08 Å in the crystal). Its own record has further notes. In C_O–Si_Hf(+3), C has left its site. In C_O–Si_Hf(+2), C has left its site."}, {"member": "(+1/0)", "note": "It lies on site 1 of O's 2 kinds (4 Hf at a mean 2.20 Å in the crystal). +1 is never the stable charge. 0 is never the stable charge. Its own record has further notes. In C_O–Si_Hf(+1), C has left its site. In C_O–Si_Hf(0), C has left its site."}, {"member": "(0/-1)", "note": "It lies on site 1 of O's 2 kinds (4 Hf at a mean 2.20 Å in the crystal). 0 is never the stable charge. -1 is never the stable charge. Its own record has further notes. In C_O–Si_Hf(0), C has left its site. HSE06's, DD-r²SCAN's, HISS's and r²SCAN's rest on an extended curve.", "HSE06": 0.04, "DD-r²SCAN": 0.0, "HISS": 0.03, "r²SCAN": 0.05}, {"member": "(-1/-2)", "note": "It lies on site 1 of O's 2 kinds (4 Hf at a mean 2.20 Å in the crystal). -1 is never the stable charge."}]}, {"quantity": "the classical barrier to capturing a hole, in eV, where the level is in the gap and the curves give one under 2.5", "methods_and_checks": ["DFT, in supercells of 120 to 224 sites, with the screened hybrid HSE06, r²SCAN with 1/ε∞ of exact exchange (DD-r²SCAN), the middle-range hybrid HISS and plain r²SCAN. Each has its own band edges and its own curves, along the line between the two charges' minima. A small v is a vacancy. These missed their lab check: half of 16 in HSE06 were 0.12 to 2.3 eV where the measured activation energy is under 0.09, so a high one doesn't show that the real capture is slow."], "members": [{"member": "(+3/+2)", "note": "It lies on site 2 of O's 2 kinds (3 Hf at a mean 2.08 Å in the crystal). Its own record has further notes. In C_O–Si_Hf(+3), C has left its site. In C_O–Si_Hf(+2), C has left its site.", "r²SCAN": 0.05}, {"member": "(+1/0)", "note": "It lies on site 1 of O's 2 kinds (4 Hf at a mean 2.20 Å in the crystal). +1 is never the stable charge. 0 is never the stable charge. Its own record has further notes. In C_O–Si_Hf(+1), C has left its site. In C_O–Si_Hf(0), C has left its site."}, {"member": "(0/-1)", "note": "It lies on site 1 of O's 2 kinds (4 Hf at a mean 2.20 Å in the crystal). 0 is never the stable charge. -1 is never the stable charge. Its own record has further notes. In C_O–Si_Hf(0), C has left its site."}, {"member": "(-1/-2)", "note": "It lies on site 1 of O's 2 kinds (4 Hf at a mean 2.20 Å in the crystal). -1 is never the stable charge. HSE06's, DD-r²SCAN's and HISS's rest on an extended curve."}]}]}